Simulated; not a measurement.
{"formula": "Ni2Al2Si", "space_group": "P-3m1", "property": "orbital make-up of the electronic states", "method": {"name": "r²SCAN, with Löwdin's projections of the states", "program": "our DFT code", "known_error": "In our tests on 61 crystals, our DFT code and VASP agreed within 0.05 eV on a centre and 1 point on a share nine times in ten, but another choice of orbitals often changes a share by 10 to 60% of itself, and typically moves a centre by 0.1 eV, or by 0.3 for an early metal's d and 0.7 for a metal's p."}, "notes": ["Our DFT code projects the states on free atoms' orbitals, made orthogonal by Löwdin's method, and our own script averages over energy, so counts and shares are approximate.", "A shell's centre is the mean energy of the middle 80% of its filled states, over all its element's atoms, and its marks are the means around their 10% and 90% points. Its count includes its share of the bonds, so a formally empty shell has one too.", "Energies are from the Fermi level, and states are counted down to −12 eV, or −17 for Al 3p and Si 3p. A shell may have gaps between its marks, so its centre is a mean and needn't be a level. Weight in a distant band can pull a mark far out, and the centre too.", "Densities of states are of both spins, and are converged to about 5%, except beside narrow peaks and in dips. Those at the Fermi level are averaged over about 0.1 eV, so beside a steep edge they take in its tail.", "The rest of the states lies in shells that aren't named, such as most elements' outer s, or in no orbital, as between the atoms. Most metals' empty p shells aren't projected on, so their neighbours' counts and shares take in part of that weight."], "structure": {"cell": {"a": 3.9, "c": 4.904}, "sites": [["Ni", "2d", "1/3", "2/3", 0.1465], ["Al", "2d", "1/3", "2/3", 0.6481], ["Si", "1a", 0, 0, 0]], "relaxed_in": "r²SCAN", "starting_structure": "a calculated one from the Alexandria database"}, "values": {"filled_shells": {"Ni 3d": {"electrons_per_atom": 8.9, "centre_eV": -3.06, "lower_mark_eV": -5.0, "upper_mark_eV": -1.8}, "Al 3p": {"electrons_per_atom": 2.3, "centre_eV": -4.56, "lower_mark_eV": -9.6, "upper_mark_eV": -1.4}, "Si 3p": {"electrons_per_atom": 2.9, "centre_eV": -5.04, "lower_mark_eV": -8.3, "upper_mark_eV": -1.4}}, "states_at_the_fermi_level_per_eV_per_atom": 0.24, "mean_states_per_eV_per_atom_in_ranges_from_the_fermi_level": {"−1.5 to 0 eV": 0.27, "−0.3 to 0 eV": 0.23, "0 to 0.3 eV": 0.25, "0 to 1.5 eV": 0.23}, "shares_at_the_fermi_level_percent": {"Ni 3d": 43, "Al 3p": 23, "Si 3p": 21, "the rest": 13}, "states_at_the_fermi_level_per_eV_per_atom_of_its_element": {"Ni 3d": 0.26, "Al 3p": 0.14, "Si 3p": 0.25}}, "ground_state": {"method": "r²SCAN", "program": "our DFT code", "energy_above_hull_meV_per_atom": 15, "magnetic_order": "none"}, "notes_on_the_results": {"notes": ["Within 1.5 eV of the Fermi level the density of states, per eV and atom and averaged over about 0.1 eV, is highest (0.56) at the lower end of that range. Within 1.5 eV of the Fermi level it is lowest (0.17) at +1.20 eV.", "The remaining notes are on the crystal's structure and ground state.", "The crystal lies 15 meV per atom above another structure of this formula, one from our own calculations in space group P3m1."]}, "run_times": {"this_property": ["Our DFT code, r²SCAN single point with density of states (5 atoms, 847 k-points, 5,054-point k-mesh for the density of states): 28 s on 4 vCPUs (AMD EPYC)."]}}